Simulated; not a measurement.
{"formula": "Ca2Pd3O8", "space_group": "C2/m", "property": "lattice thermal conductivity", "of": {"temperature_K": 300}, "method": {"name": "the phonons' Boltzmann equation with three-phonon, four-phonon and isotope scattering, and wave-like tunnelling between branches, on forces from r²SCAN", "program": "The DFT code, phono3py 4.13 and FourPhonon 1.3, with our own scripts for the force constants", "known_error": "In our test of r²SCAN near 300 K on 44 crystals that are bonded in three dimensions, it lay typically 13% above single crystals' measured values and 50% above polycrystals', and one in ten was off by a factor of 2."}, "notes": ["The conductivity is a mean over directions, for the perfect lattice as it is at 0 K, whether or not that survives to this temperature.", "The force constants were fitted to the forces in 108 randomly displaced supercells, with Born charges found by perturbation theory with r²SCAN.", "The strongest bonds set the cubic forces' share, which says little of a loosely held atom.", "The carriers' medians are weighted by the heat that each mode carries, and that of the free path needn't be the product of the other two. These medians follow whichever modes still carry the heat, so more scattering can raise them.", "Branches are counted from the lowest at each wavevector.", "The phonons' mesh has 630 wavevectors, and a listed mode's share of the heat is that of all its equivalent wavevectors together. The modes nearest Γ also stand for the longer waves that the mesh misses, so their shares, and those of the lowest frequencies, depend on the mesh.", "Tunnelling between branches is in the conductivity, and is left out of the shares of the heat and of the medians.", "The grains' walls are taken to scatter every phonon. The values by axis within one grain include tunnelling.", "The crystal is taken as perfectly ordered, and any mixing of its elements on one kind of site, as in a solid solution, would usually lower the conductivity, and greatly if their masses differ widely.", "An element's sites are numbered in the order in which the structure lists them.", "Wavevectors q are in the reciprocal axes of the conventional cell.", "The remaining notes are on the crystal's structure and ground state.", "In our tests on compounds of Rh, Ir, Pd, Pt or Au with oxygen or a halogen, the gap in r²SCAN was typically 30 to 50% narrower than HSE06's, which may itself be too wide."], "values": {"conductivity_W_per_m_K": 18, "conductivity_by_axis_W_per_m_K": {"a": 12, "b": 22, "c": 21}, "principal_conductivities_W_per_m_K": [11, 21, 22], "isotopically_pure_conductivity_W_per_m_K": 18, "conductivity_in_100_nm_grains_W_per_m_K": 9.7, "conductivity_by_axis_within_one_100_nm_grain_W_per_m_K": {"a": 6.3, "b": 12, "c": 12}, "frequency_below_which_heat_is_carried_in_100_nm_grains_cm-1": {"50%": 103, "90%": 233}, "percent_of_heat_by_the_lowest_three_branches_in_100_nm_grains": 62, "lattice_thermal_diffusivity_mm2_per_s": 7.4, "isochoric_heat_capacity_MJ_per_m3_K": 2.44, "heat_carriers": {"median_free_path_nm": 72, "median_speed_km_per_s": 3.1, "median_lifetime_ps": 19, "percent_of_heat_capacity_that_carries_half_the_heat": 1.3}, "frequency_below_which_heat_is_carried_cm-1": {"50%": 72, "90%": 183}, "percent_of_heat_by_frequency_cm-1": {"0 to 25": 6, "25 to 50": 25, "50 to 75": 20, "75 to 100": 14, "100 to 125": 10, "125 to 150": 7, "150 to 175": 6, "175 to 200": 3, "200 to 225": 2, "225 to 250": 1, "over 250": 5}, "percent_of_heat_by_branch": {"1": 19, "2": 31, "3": 27, "4": 5, "5": 5, "6": 2, "7 to 39": 11}, "modes_that_carry_the_most_heat": [{"branch": 3, "at": "q = (0, 1/7, 0)", "equivalent_wavevectors": 2, "frequency_cm-1": 50, "speed_km_per_s": 6.3, "lifetime_ps": 73, "percent_of_heat": 2.7}, {"branch": 2, "at": "q = (0, 1/7, 0)", "equivalent_wavevectors": 2, "frequency_cm-1": 25, "speed_km_per_s": 3.2, "lifetime_ps": 240, "percent_of_heat": 2.4}, {"branch": 2, "at": "q = (1/5, 1/7, 0)", "equivalent_wavevectors": 4, "frequency_cm-1": 33, "speed_km_per_s": 3.3, "lifetime_ps": 140, "percent_of_heat": 2.2}, {"branch": 3, "at": "q = (0, 1/7, 1/9)", "equivalent_wavevectors": 4, "frequency_cm-1": 68, "speed_km_per_s": 6.2, "lifetime_ps": 39, "percent_of_heat": 2.1}, {"branch": 1, "at": "q = (0, 0, 1/9)", "equivalent_wavevectors": 2, "frequency_cm-1": 24, "speed_km_per_s": 3.2, "lifetime_ps": 240, "percent_of_heat": 2.1}, {"branch": 3, "at": "q = (1/5, 0, 0)", "equivalent_wavevectors": 2, "frequency_cm-1": 37, "speed_km_per_s": 5.7, "lifetime_ps": 89, "percent_of_heat": 2.0}, {"branch": 3, "at": "q = (1/5, 1/7, −1/9)", "equivalent_wavevectors": 4, "frequency_cm-1": 68, "speed_km_per_s": 5.9, "lifetime_ps": 35, "percent_of_heat": 1.7}, {"branch": 3, "at": "q = (1/5, 1/7, 0)", "equivalent_wavevectors": 4, "frequency_cm-1": 58, "speed_km_per_s": 5.7, "lifetime_ps": 33, "percent_of_heat": 1.6}], "heat_capacity_weighted_anharmonic_linewidth_percent_of_frequency": 0.68, "cubic_forces_at_classical_thermal_displacements_percent_of_harmonic": 14, "four_phonon_percent_of_heat_carrying_phonons_scattering": 3, "tunnelling_percent_of_conductivity": 1}, "structure": {"cell": {"a": 11.07, "b": 6.129, "c": 5.191, "beta": 109.93}, "sites": [["Ca", "4i", 0.2791, 0, 0.8422], ["Pd", "2a", 0, 0, 0], ["Pd", "4h", 0, 0.2538, 0.5], ["O", "4i", 0.099, 0, 0.4069], ["O", "4i", 0.3964, 0, 0.5549], ["O", "8j", 0.1078, 0.2234, 0.8958]], "relaxed_in": "r²SCAN", "starting_structure": "a calculated one from the Open Quantum Materials Database"}, "ground_state": {"method": "r²SCAN", "program": "dft", "energy_above_hull_meV_per_atom": 5, "magnetic_order": "none"}, "notes_on_the_results": {"notes": ["The direction of the lowest principal value lies 3° from the normal to b and c.", "The conductivity would be 4% higher without four-phonon scattering, and 1% lower in the relaxation-time approximation.", "Our own correction for the longest sound waves, which phono3py's mesh samples poorly, gives 13% of the conductivity.", "By the fitted force constants, the lowest optical mode at Γ is 163 cm⁻¹, with 45% of its kinetic energy on Pd (28% on Pd1 and 17% on Pd2), 44% on O (35% on O2) and 11% on Ca; and the lowest mode of the waves that double the cell, at the zone-boundary point q = (1, 0, 0), is 61 cm⁻¹, moving the atoms mostly along b, with 73% of its kinetic energy on Pd (53% on Pd2 and 20% on Pd1) and 25% on O. A mode can be low because its atoms are heavy, so these shares needn't show which atom is held most loosely.", "A separate calculation of its harmonic spectrum, by frozen waves, found no imaginary mode at its own wavevectors.", "The remaining notes are on the crystal's structure and ground state.", "The crystal lies 5 meV per atom above another structure of this formula, one built by analogy with a form of Ca₂Pt₃O₈, in space group R-3m."]}, "run_times": {"this_property": ["Drawing of randomly displaced supercells: 2 s on 4 vCPUs (Intel Xeon).", "r²SCAN single point, 104 runs: from 5 s (52 atoms, 2×2×2 k-mesh) to 81 s (65 atoms, 3×3×3 k-mesh) on 16 vCPUs, summing to 25 min.", "r²SCAN single point, 8 runs (39 atoms, 12 k-points): 18 to 24 s each on 4 vCPUs (AMD EPYC), summing to 2.8 min.", "r²SCAN DFPT permittivity and Born charges with their ground state (13 atoms, 135 k-points, further k-points of its own for the field's response): 22 s on 16 vCPUs (AMD EPYC).", "phono3py and FourPhonon, phonon Boltzmann transport with three-phonon scattering and randomly sampled four-phonon processes, after a fit of force constants to given forces (13 atoms, 630 three-phonon q-points): 6.3 min on 16 vCPUs (AMD EPYC).", "Together these used 8.7 vCPU-hours."]}}